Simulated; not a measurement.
{"step": "CHNH2* → CHNH* + H*", "face": "NiAl(110)", "about": "Part of a network of reactions for the thermal atomic layer deposition of NiAl on itself. The slab was cut from the crystal at rev-vdW-DF2's lattice (a = 2.881 Å), and is 6.2 Å thick, with its lowest 50% of atoms held and Al and Ni outermost. In rev-vdW-DF2 it had the lowest surface energy of 8 endings of 5 low-index faces that aren't polar, each in its smallest cell, at chemical potentials midway between those of the film's equilibria with its two neighbouring solids. In rev-vdW-DF2's tests of this slab with Cl, CO and an adatom, a finer k-mesh than the energies' moved an energy of adsorption by up to 0.02 eV (1.2%), a wider cell (where the site was the same) by 0.01 eV (1.1%), and more held layers by 0.04 eV (2.9%), where the percentages are of those energies' mean size.", "method": "Plane-wave PAW DFT in our DFT code. rev-vdW-DF2 made the structures and vibrations, from starts that learned potentials proposed, and r²SCAN+rVV10, optB88-vdW and RPBE are single points on those structures. optB88-vdW is close kin to rev-vdW-DF2, so their agreement shows little, and RPBE has no dispersion, so it binds large fragments too weakly. A star marks what is adsorbed. Each fragment is alone in its cell on a clean face, where a film that grows is crowded and rough. Energies are electronic, with no zero-point energy unless they say so. The slab is Al32Ni32, with its lowest 32 atoms held, in a cell of 0.94 nm² by 22.5 Å, with a dipole correction. Its k-mesh is 2×2 shifted for structures and 3×3 for energies, which are extrapolated from a Gaussian smearing of 0.2 eV. Each energy had a search for lower electronic states. rev-vdW-DF2's also tested for a magnet, and the other methods have spin only where it found one. Wavenumbers are with the slab held still, so by the reduced mass the stretch of a bond to one of its atoms is too low, by up to about half where that atom is much the lighter. Reactants and products are each at their lowest found, and apart, from runs that aren't among those timed here. Atoms count as bonded within 1.22 times the sum of their covalent radii plus 0.1 Å, and hollows of different stacking aren't told apart.", "search": "The learned potential PET-MAD began 18 scans and 40 guesses with the bonds half made, and refined the lowest, which it also tried at 24 other places. Another learned potential climbed from 32 copies of the lowest tops. DFT tried 4 of the lowest paths, and a lower one may exist. Moves between sites and conformers are taken to be faster than the step. One calculator jumped between all these structures, which is the likely cause of any warning on its trajectory's energy.", "known_errors": ["Against 15 barriers of small molecules on Ru, Rh, Ir and NiAl, derived from measurements (three are those of functionals that match molecular beams, one of them RPBE), the mean absolute error was 0.41 eV (46% of the mean size) in rev-vdW-DF2, 0.50 (55%) in r²SCAN+rVV10, 0.35 (39%) in optB88-vdW and 0.16 (18%) in RPBE. On average rev-vdW-DF2 put the 7 from the gas 0.56 eV (77%) too low, the 5 splittings on the surface 0.29 eV (31%) too low and the 3 recombinations 0.28 eV (22%) too high. In rev-vdW-DF2, 29 differences between them of over 0.2 eV (0.87 on average) were 58% off, and 86% had the right sign. So rev-vdW-DF2 missed our pass mark (0.2 eV and 25%, with differences under 50% off and 85% right in sign). RPBE met it. Trends between faces are barely tested. No measured case had a halogen, a precursor or a large ligand, or was on Mo or a silicide.", "A random 162 steps were searched again on PET-MAD alone, about three times as hard and from another seed. In rev-vdW-DF2 its top was over 0.1 eV lower (about 14% of a typical barrier) in 24, and that much higher in 11. Only 10 of the lower ones were converged saddles that lead to the products, and those were at most 0.5 eV lower.", "As a test of the program alone, VASP made r²SCAN+rVV10 single points on the same structures for 1099 steps of smaller fragments without spin. Its barriers differed from our DFT code's by a mean 0.004 eV (0.6% of their mean size), and by at most 0.03."], "outcome": "The top is a saddle that was converged on DFT's forces, with a negative curvature along its mode. DFT relaxations from its two sides gave the structures before and after it. Those could stop at 0.05 eV/Å, so either may be a shelf and no true minimum.", "top_above_the_reactants_eV": {"rev-vdW-DF2": 1.01, "r²SCAN+rVV10": 1.07, "optB88-vdW": 1.04, "RPBE": 1.09, "range": "0.08 eV, 8% of their mean size (0.06 eV without RPBE)"}, "reaction_energy_eV": {"rev-vdW-DF2": -0.26, "r²SCAN+rVV10": -0.44, "optB88-vdW": -0.17, "RPBE": -0.13, "range": "0.31 eV, 124% of their mean size (0.27 eV without RPBE)", "signs": "agree"}, "rates": {"about": "By transition-state theory, at kT/h over the highest in free energy of the top and the two sides, with no tunnelling, diffusion or count of equivalent paths. Where two fragments meet, a constant is per site, and is to be multiplied by both coverages. The adsorbate's atoms vibrate harmonically on a rigid slab, with imaginary modes and those under 50 cm⁻¹ raised to that, which understates the entropy of what is loosely bound.", "°C": [200, 300, 400], "forward": {"rev-vdW-DF2_zero_point_change_to_the_top_eV": -0.23, "rev-vdW-DF2_prefactor_over_the_top_at_300_°C_per_s": "1.0e+13", "log10_rate_constant_per_s": {"rev-vdW-DF2": [4.7, 6.2, 7.3], "r²SCAN+rVV10": [3.9, 5.6, 6.8], "optB88-vdW": [4.3, 5.9, 7.0], "RPBE": [3.8, 5.5, 6.7], "range": [0.9, 0.7, 0.6], "range_without_RPBE": [0.8, 0.6, 0.5]}}, "backward": {"rev-vdW-DF2_zero_point_change_to_the_top_eV": -0.06, "rev-vdW-DF2_prefactor_over_the_top_at_300_°C_per_s": "9.5e+12", "log10_rate_constant_per_s": {"rev-vdW-DF2": [0.0, 2.3, 3.9], "r²SCAN+rVV10": [-2.6, 0.2, 2.1], "optB88-vdW": [0.6, 2.8, 4.4], "RPBE": [0.6, 2.8, 4.4], "range": [3.2, 2.6, 2.3], "range_without_RPBE": [3.2, 2.6, 2.3]}}}, "in_rev-vdW-DF2": {"apart": {"CHNH2*": "C to 1 Al and 1 Ni; N to 1 Al", "CHNH*": "C to 1 Al and 2 Ni; N to 1 Al and 1 Ni", "H*": "H to 1 Al and 2 Ni"}, "along_the_path": {"before": {"eV_against_the_top_on_the_structures_mesh": -1.04, "parting_N3–H4_Å": 1.03, "bonded": "C to 1 Al and 1 Ni; N to 1 Al"}, "top": {"eV_against_the_top_on_the_structures_mesh": 0.0, "parting_N3–H4_Å": 1.46, "bonded": "C to 1 Al and 1 Ni; N to 1 Al; H to 1 Ni"}, "after": {"eV_against_the_top_on_the_structures_mesh": -1.21, "parting_N3–H4_Å": 3.0, "bonded": "C to 1 Al and 1 Ni; N to 1 Al and 1 Ni; H to 2 Ni"}}, "at_the_top": {"bonds_to_the_slab_Å": {"C1–Ni(s)": [1.98], "C1–Al(s)": [2.06], "N3–Al(s)": [1.93], "H4–Ni(s)": [1.67]}, "own_bonds_Å": {"C1–H2": 1.1, "C1–N3": 1.41, "N3–H5": 1.03}, "bader_charge_e": -1.13, "bader_charges_e": {"C1": -0.34, "H2": 0.03, "N3": -1.24, "H4": 0.04, "H5": 0.38}, "work_function_eV": {"clean": 4.89, "with_it": 4.34}, "d_band_centre_of_the_bonded_atoms_when_clean_eV": -1.53, "largest_move_of_a_slab_atom_Å": 0.15, "wavenumbers_cm-1": "1151i 226 274 305 418 522 589 690 870 980 1054 1108 1256 3013 3346", "structure_Å": "C1 0.00 0.00 1.47; H2 -0.61 -0.15 2.37; N3 1.34 0.39 1.70; H4 2.20 -0.68 1.21; H5 1.62 0.62 2.66; Al(s) 0.14 -1.45 0.02; Ni(s) -0.75 0.98 -0.08; Al(s) 1.94 1.11 0.01; Ni(s) 2.74 -1.39 -0.20"}}, "run_times": ["a search for a fragment's poses with the learned potential PET-MAD (69 atoms): 108 s on 16 vCPUs (AMD EPYC).", "a search for a step's saddles with the learned potential PET-MAD (69 atoms): 709 s on 16 vCPUs (AMD EPYC).", "rev-vdW-DF2 search for a saddle and its ends in our DFT code, with the learned potential PET-MAD choosing the steps, 2 runs (69 atoms): 253 to 575 s each on 16 vCPUs (AMD EPYC).", "rev-vdW-DF2 relaxation of a slab in our DFT code (64 atoms): 23 s on 16 vCPUs (AMD EPYC).", "rev-vdW-DF2 single point on a slab in our DFT code, with a search for lower electronic states, 3 runs (64 to 69 atoms): 11 to 183 s each on 16 vCPUs (AMD EPYC).", "r²SCAN+rVV10 single point on a slab in our DFT code, with a search for lower electronic states, 2 runs (64 to 69 atoms): 71 to 84 s each on 16 vCPUs (AMD EPYC).", "optB88-vdW single point on a slab in our DFT code, with a search for lower electronic states, 2 runs (64 to 69 atoms): 18 to 30 s each on 16 vCPUs (AMD EPYC).", "RPBE single point on a slab in our DFT code, with a search for lower electronic states, 2 runs (64 to 69 atoms): 17 to 32 s each on 16 vCPUs (AMD EPYC).", "searches for saddles and their ends with a learned potential, and not DFT (69 atoms): 21 s on one shared H100.", "rev-vdW-DF2 force constants of an adsorbate by finite differences in our DFT code (69 atoms): 393 s on 16 vCPUs (Intel Xeon)."]}